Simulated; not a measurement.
{"subject": "cubic BN with Mg on 3.12% of the B sites (2.7×10²¹ cm⁻³)", "series": ["Dopants on 3.12% of the B sites of cubic BN (2.7×10²¹ cm⁻³)", "Mg on B in cubic BN"], "host": {"name": "cubic BN", "space_group": "F-43m", "conventional_vectors_ang": {"a": [3.61, 0.0, 0.0], "b": [0.0, 3.61, 0.0], "c": [0.0, 0.0, 3.61]}, "about": "Its lattice was relaxed beforehand in our DFT code, with r²SCAN.", "conduction_edge_at": "X", "valence_edge_at": "Γ"}, "cell": {"about": "One neutral dopant in a periodic cell with the undoped lattice, so the dopants form an ordered array, all of them substitutional, with no pairs, clusters or compensating defects. It doesn't show whether so much can be dissolved, or how much of it would be active in a real sample. In particular, one neutral dopant can't form a negative DX centre by taking another's electron.", "formula": "B31N32Mg", "nearest_dopants_apart_ang": 7.2, "vectors_ang": [[7.219, 0.0, 0.0], [0.0, 7.219, 0.0], [0.0, 0.0, 7.219]]}, "structure": {"method": "r²SCAN in VASP 6.6.1 (our patched build), on a k-mesh of 4×4×4, shifted off Γ, with our own optimiser. PBEsol first relaxed 6 starts with no symmetry in a cell of 64 atoms: the dopant on its site, with its neighbours moved out or in, with a bond broken in either of two ways, and shaken. r²SCAN then relaxed the lowest few there, each with the symmetry that it nearly had, and the best once more with no symmetry and a bond stretched. A form with less symmetry is taken only if it's lower by about 0.03 eV. In r²SCAN, a dopant whose valence differs from the replaced atom's began with a moment, and unless one is given lost it, or was lower without it. A hybrid's own relaxation, which wasn't run, might trap a carrier that this leaves free.", "site": "B site, beside 4 N", "point_group": "-43m", "keeps_the_site's_symmetry": true, "dopant's_move_ang": 0.0, "bonds_ang": ["N 1.821", "N 1.821", "N 1.821", "N 1.821"], "moment_bohr_magnetons": 0.92, "the_replaced_atom's_bonds_ang": ["N 1.563", "N 1.563", "N 1.563", "N 1.563"], "atoms_near_the_dopant_ang": ["Mg 0.000 0.000 0.000", "N 1.052 -1.052 -1.052", "N 1.052 1.052 1.052", "N -1.052 -1.052 1.052", "N -1.052 1.052 -1.052", "B 0.025 1.829 1.829", "B -0.025 1.829 -1.829", "B -0.025 -1.829 1.829", "B 0.025 -1.829 -1.829", "B 1.829 0.025 1.829", "B 1.829 -0.025 -1.829", "B 1.829 1.829 0.025", "B 1.829 -1.829 -0.025", "B -1.829 -0.025 1.829", "B -1.829 0.025 -1.829", "B -1.829 1.829 -0.025", "B -1.829 -1.829 0.025", "N 0.901 -0.901 2.708", "N 0.901 0.901 -2.708", "N 0.901 2.708 -0.901", "N 0.901 -2.708 0.901", "N 2.708 -0.901 0.901", "N 2.708 0.901 -0.901", "N -2.708 -0.901 -0.901", "N -2.708 0.901 0.901", "N -0.901 -0.901 -2.708", "N -0.901 0.901 2.708", "N -0.901 2.708 0.901", "N -0.901 -2.708 -0.901"]}, "lattice_strain": {"method": "r²SCAN in VASP 6.6.1 (our patched build): the doped cell's stress, less the undoped cell's and corrected for the plane waves' cutoff and the forces left on its atoms, over the host's stiffness. This is the strain that would free the cell, to first order, averaged over the dopant's orientations. It includes the free carriers' own effect. The bands below are at the undoped lattice, and the gap's further change is the undoped host's under this strain, in r²SCAN.", "known_error": "Against measured lattices, for 17 dopants in Si, Ge, diamond, GaAs, GaSb and two oxides, the median error in the strain over the dopants' density was 0.25 Å³, or 9%, with every sign right, which passed our check. In those oxides, Nb's in SrTiO₃ was 1% too large, and Sn's in In₂O₃ 37% too small. It has no layered host.", "mean_linear_strain_percent": 0.89, "linear_strain_over_the_dopants'_density_ang3": 3.35, "gap's_further_change_eV": -0.035}, "bands": {"method": "Each method is a self-consistent run in VASP 6.6.1 (our patched build) on the structure above, with a Gaussian smearing of 0.08 eV and no spin–orbit coupling. Our own script unfolds its orbitals by projecting them on the host's Bloch states. A doped cell's band edge is where most of the weight of the host's edge state has gone, so the dopant's own states may lie in the gap beyond it. Where the dopant splits degenerate states, an edge or valley is the mean of those that fold onto one k-point of the cell. Changes are from the same cell with no dopant, and an edge's own shift is against the mean potential at the cores of the host's atoms beyond the dopant's neighbours. A share on an atom is that of the weight within all the atoms' spheres. Carriers count as free where over half of their orbital (or 35%, if that gives a whole number of them) lies on the host's few states nearest the edge, or nearly all on its nearest dozen, and the edge itself holds some. Two filled orbitals that share one such state evenly count as one. The plane waves reach 430 eV, with the PAW files B_GW, Mg_GW and N_GW. Levels are from the doped cell's valence edge, and their ranges are over the k-points that were run. The dopant's own are the states with over a quarter of their weight on it, within the energies that were looked at. For these levels, an edge that isn't well defined is taken as the undoped cell's, aligned by the potential at the cores, or, in a cell with no free carriers or partly filled band, as its lowest empty level, if that is higher.", "known_error": "Which of a dopant's carriers are bound, and its own levels, weren't checked against measurements, and one dopant in a cell can't be a mixture of charge states. Mo on 6.25% of In₂O₃'s In sites has no free electrons here in HSE06, though measured Mo-doped films have 2 to 5×10²⁰ cm⁻³. In our tests on F in ZnO and Al in Si, a cutoff of 620 eV with finer grids moved the meta-GGAs' change of gap, Fermi level and mass by at most 1%. For Al in 54 atoms of Si, a finer k-mesh moved HSE06's by 3%, 1% and under 1%. The array's shape matters. For 147 dopants in two shapes of cell, scaled to one concentration, r²SCAN's change of gap differed by a median of 0.012 eV (28% of it), and for one in ten by over 0.04 eV, or more than its own size.", "HSE06, a screened hybrid": {"k_mesh": "3×3×3, through Γ", "spin": "It was started with a moment, and the array's moments are all parallel. An edge's level is the two spins' mean.", "outcome": "The dopant mixes so strongly with the host's valence band that its holes are neither clearly free nor clearly bound, so they are given no number, Fermi level or mass.", "moment_bohr_magnetons": {"in_the_dopant's_sphere": 0.03, "in_its_neighbours'": 0.4}, "undoped_gap_eV": 5.785, "conduction_edge": {"shift_eV": 0.022, "weight_kept_percent": 97, "on_the_dopant_percent": 2.3, "minority_spin_over_majority_eV": 0.006}, "valence_edge": {"note": "It isn't well defined, since the dopant spreads its weight over levels that lie well apart.", "split_in_the_minority_spin_between": [{"shift_eV": -0.636, "weight_percent": 33}, {"shift_eV": 0.518, "weight_percent": 64}]}, "impurity_bands_in_the_gap": [{"spin": "minority", "mean_eV": 0.33, "range_eV": [0.24, 0.52], "filled_percent": 52, "on_the_dopant_percent": 5, "on_its_neighbours_percent": 42, "can_hold_electrons": 2}], "energies_looked_at_eV": [-0.6, 9.3]}, "r²SCAN, a meta-GGA": {"k_mesh": "6×6×6, shifted off Γ", "spin": "It was started with a moment, and the array's moments are all parallel. An edge's level is the two spins' mean.", "outcome": "The dopant mixes so strongly with the host's valence band that its holes are neither clearly free nor clearly bound, so they are given no number, Fermi level or mass.", "moment_bohr_magnetons": {"cell": 0.93, "in_the_dopant's_sphere": 0.03, "in_its_neighbours'": 0.35}, "undoped_gap_eV": 4.99, "conduction_edge": {"shift_eV": 0.027, "weight_kept_percent": 97, "on_the_dopant_percent": 2.1, "minority_spin_over_majority_eV": 0.01}, "valence_edge": {"note": "It isn't well defined, since the dopant spreads its weight over levels that lie well apart.", "split_in_the_minority_spin_between": [{"shift_eV": -0.642, "weight_percent": 28}, {"shift_eV": 0.344, "weight_percent": 69}]}, "impurity_bands_in_the_gap": [{"spin": "minority", "mean_eV": 0.16, "range_eV": [0.05, 0.34], "filled_percent": 53, "on_the_dopant_percent": 5, "on_its_neighbours_percent": 41, "can_hold_electrons": 2}], "energies_looked_at_eV": [-0.6, 8.5]}, "TASK, a meta-GGA made for band gaps": {"k_mesh": "6×6×6, shifted off Γ", "spin": "It was started with a moment, and the array's moments are all parallel. An edge's level is the two spins' mean.", "outcome": "The dopant mixes so strongly with the host's valence band that its holes are neither clearly free nor clearly bound, so they are given no number, Fermi level or mass.", "moment_bohr_magnetons": {"cell": 0.85, "in_the_dopant's_sphere": 0.02, "in_its_neighbours'": 0.32}, "undoped_gap_eV": 5.444, "conduction_edge": {"shift_eV": 0.052, "weight_kept_percent": 97, "on_the_dopant_percent": 1.8, "minority_spin_over_majority_eV": 0.002}, "valence_edge": {"note": "It isn't well defined, since the dopant spreads its weight over levels that lie well apart.", "split_in_the_minority_spin_between": [{"shift_eV": -0.685, "weight_percent": 24}, {"shift_eV": 0.328, "weight_percent": 73}]}, "impurity_bands_in_the_gap": [{"spin": "minority", "mean_eV": 0.12, "range_eV": [-0.01, 0.33], "filled_percent": 55, "on_the_dopant_percent": 4, "on_its_neighbours_percent": 39, "can_hold_electrons": 2}], "energies_looked_at_eV": [-0.7, 9.0]}, "LAK, a meta-GGA made for gaps and bonding": {"k_mesh": "6×6×6, shifted off Γ", "spin": "It was started with a moment, and the array's moments are all parallel. An edge's level is the two spins' mean.", "outcome": "The dopant mixes so strongly with the host's valence band that its holes are neither clearly free nor clearly bound, so they are given no number, Fermi level or mass.", "moment_bohr_magnetons": {"cell": 0.94, "in_the_dopant's_sphere": 0.03, "in_its_neighbours'": 0.36}, "undoped_gap_eV": 5.528, "conduction_edge": {"shift_eV": 0.016, "weight_kept_percent": 97, "on_the_dopant_percent": 2.1, "minority_spin_over_majority_eV": 0.001}, "valence_edge": {"note": "It isn't well defined, since the dopant spreads its weight over levels that lie well apart.", "split_in_the_minority_spin_between": [{"shift_eV": -0.652, "weight_percent": 28}, {"shift_eV": 0.359, "weight_percent": 69}]}, "impurity_bands_in_the_gap": [{"spin": "minority", "mean_eV": 0.17, "range_eV": [0.06, 0.36], "filled_percent": 53, "on_the_dopant_percent": 5, "on_its_neighbours_percent": 41, "can_hold_electrons": 2}], "energies_looked_at_eV": [-0.7, 9.0]}}, "run_times": ["PBEsol relaxation of a doped cell in VASP, 6 runs (64 atoms): 123 to 264 s each on 8 vCPUs (AMD EPYC, Intel Xeon).", "r²SCAN relaxation of a doped cell in VASP (64 atoms): 181 s on 8 vCPUs (AMD EPYC).", "r²SCAN relaxation of a doped cell in VASP (64 atoms): 850 s on 32 vCPUs (AMD EPYC).", "r²SCAN stress of the doped cell in VASP (64 atoms): 353 s on 16 vCPUs (AMD EPYC).", "r²SCAN stress of the undoped cell in VASP (64 atoms): 207 s on 16 vCPUs (AMD EPYC).", "r²SCAN bands of the doped cell in VASP (64 atoms): 585 s on 16 vCPUs (Intel Xeon).", "r²SCAN bands of the undoped cell in VASP (64 atoms): 149 s on 16 vCPUs (AMD EPYC).", "r²SCAN bands of the undoped cell with carriers in a uniform background in VASP (64 atoms): 220 s on 16 vCPUs (AMD EPYC).", "TASK bands of the doped cell in VASP (64 atoms): 390 s on 16 vCPUs (Intel Xeon).", "TASK bands of the undoped cell in VASP (64 atoms): 167 s on 16 vCPUs (Intel Xeon).", "TASK bands of the undoped cell with carriers in a uniform background in VASP (64 atoms): 167 s on 16 vCPUs (Intel Xeon).", "LAK bands of the doped cell in VASP (64 atoms): 324 s on 16 vCPUs (Intel Xeon).", "LAK bands of the undoped cell in VASP (64 atoms): 149 s on 16 vCPUs (AMD EPYC).", "LAK bands of the undoped cell with carriers in a uniform background in VASP (64 atoms): 204 s on 16 vCPUs (AMD EPYC).", "HSE06 bands of the doped cell in VASP (64 atoms): 4,073 s on 32 vCPUs (AMD EPYC).", "HSE06 bands of the undoped cell in VASP (64 atoms): 1,458 s on 32 vCPUs (AMD EPYC)."]}